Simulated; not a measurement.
{"formula": "Tm6UO12", "space_group": "R-3", "property": "lattice thermal conductivity", "of": {"temperature_K": 600}, "method": {"name": "the phonons' Boltzmann equation with three-phonon, four-phonon and isotope scattering, and wave-like tunnelling between branches, on forces from r²SCAN", "program": "Our DFT code, phono3py 4.13 and FourPhonon 1.3, with our own scripts for the force constants", "known_error": "In our test of r²SCAN near 300 K on 7 crystals with such strongly damped phonons, it was typically a factor of 1.4 from the measured value, and mostly too low."}, "notes": ["The crystal is taken as perfectly ordered, and any mixing of its elements on one kind of site, as in a solid solution, would usually lower the conductivity, and greatly if their masses differ widely.", "The conductivity is a mean over directions, for the perfect lattice as it is at 0 K, whether or not that survives to this temperature.", "The force constants were fitted to the forces in 74 randomly displaced supercells, with Born charges found by perturbation theory in our DFT code with r²SCAN.", "The strongest bonds set the cubic forces' share, which says little of a loosely held atom.", "The carriers' medians are weighted by the heat that each mode carries, and that of the free path needn't be the product of the other two. These medians follow whichever modes still carry the heat, so more scattering can raise them.", "Branches are counted from the lowest at each wavevector.", "The phonons' mesh has 375 wavevectors, and a listed mode's share of the heat is that of all its equivalent wavevectors together. The modes nearest Γ also stand for the longer waves that the mesh misses, so their shares, and those of the lowest frequencies, depend on the mesh. The four-phonon rates are sampled at random, so the lifetime and share of a mode that is scattered mostly that way can be far off.", "Tunnelling between branches is in the conductivity, and is left out of the shares of the heat and of the medians.", "The 4f levels of Tm, which scatter phonons and hold heat in a real crystal, are left out.", "Wavevectors q are in the reciprocal axes of the conventional cell. After ≡ comes the shortest equivalent one.", "The vibrations are calculated without spin–orbit coupling, which can shift them with such heavy atoms.", "Our tests of these vibrations against measurement had no crystal with a partly filled 4f shell in the core.", "The remaining notes are on the crystal's structure and ground state.", "Tm is calculated as trivalent, with its 4f electrons held in the core, so their moment and levels are left out. Its PAW file is pslibrary's, regenerated with an added f projector that was set by agreement with VASP.", "Tm's empty 4f level may really lie below the conduction band, and narrow the gap.", "Where empty 5f levels set the gap, that in r²SCAN can be far narrower than a hybrid functional's, and we haven't tested it against measurement.", "With spin–orbit coupling a gap in r²SCAN is usually too narrow, so it needn't be nearer the real one than the gap without.", "The ground state's values with spin–orbit coupling are our DFT code's without it, plus the changes that VASP finds in r²SCAN, since our DFT code can't add it with our PAW files that hold 4f electrons in the core."], "caution": "Some of these results are doubtful; see the notes after them.", "values": {"conductivity_W_per_m_K": 2.7, "conductivity_by_axis_W_per_m_K": {"a": 2.4, "b": 2.4, "c": 3.1}, "isotopically_pure_conductivity_W_per_m_K": 2.7, "conductivity_in_100_nm_grains_W_per_m_K": 2.1, "conductivity_by_axis_within_one_100_nm_grain_W_per_m_K": {"a": 1.9, "b": 1.9, "c": 2.5}, "frequency_below_which_heat_is_carried_in_100_nm_grains_cm-1": {"50%": 56, "90%": 269}, "percent_of_heat_by_the_lowest_three_branches_in_100_nm_grains": 69, "lattice_thermal_diffusivity_mm2_per_s": 0.91, "isochoric_heat_capacity_MJ_per_m3_K": 2.91, "heat_carriers": {"median_free_path_nm": 27, "median_speed_km_per_s": 2.6, "median_lifetime_ps": 8.4, "percent_of_heat_capacity_that_carries_half_the_heat": 0.4}, "frequency_below_which_heat_is_carried_cm-1": {"50%": 48, "90%": 169}, "percent_of_heat_by_frequency_cm-1": {"0 to 50": 53, "50 to 100": 29, "100 to 150": 7, "150 to 200": 2, "200 to 250": 1, "250 to 300": 1, "300 to 350": 1, "350 to 400": 1, "over 400": 4}, "percent_of_heat_by_branch": {"1": 20, "2": 37, "3": 20, "4": 2, "5": 2, "6": 1, "7 to 57": 18}, "modes_that_carry_the_most_heat": [{"branch": 2, "at": "q = (1/5, 0, 0)", "equivalent_wavevectors": 6, "frequency_cm-1": 22, "speed_km_per_s": 2.9, "lifetime_ps": 52, "percent_of_heat": 10.2}, {"branch": 3, "at": "q = (1/5, 0, 0)", "equivalent_wavevectors": 6, "frequency_cm-1": 40, "speed_km_per_s": 4.8, "lifetime_ps": 10.0, "percent_of_heat": 5.5}, {"branch": 2, "at": "q = (1/5, 0, 1/5)", "equivalent_wavevectors": 6, "frequency_cm-1": 32, "speed_km_per_s": 2.9, "lifetime_ps": 29, "percent_of_heat": 4.7}, {"branch": 3, "at": "q = (0, 1/5, 1/5)", "equivalent_wavevectors": 6, "frequency_cm-1": 56, "speed_km_per_s": 4.9, "lifetime_ps": 8.7, "percent_of_heat": 4.1}, {"branch": 1, "at": "q = (1/5, 0, 0)", "equivalent_wavevectors": 6, "frequency_cm-1": 19, "speed_km_per_s": 2.6, "lifetime_ps": 18, "percent_of_heat": 2.8}, {"branch": 2, "at": "q = (0, 0, 1/5)", "equivalent_wavevectors": 2, "frequency_cm-1": 20, "speed_km_per_s": 2.7, "lifetime_ps": 46, "percent_of_heat": 2.8}, {"branch": 1, "at": "q = (0, 0, 1/5)", "equivalent_wavevectors": 2, "frequency_cm-1": 20, "speed_km_per_s": 2.7, "lifetime_ps": 46, "percent_of_heat": 2.8}, {"branch": 3, "at": "q = (0, 0, 1/5)", "equivalent_wavevectors": 2, "frequency_cm-1": 39, "speed_km_per_s": 5.2, "lifetime_ps": 13, "percent_of_heat": 2.8}], "heat_capacity_weighted_anharmonic_linewidth_percent_of_frequency": 4.5, "cubic_forces_at_classical_thermal_displacements_percent_of_harmonic": 19, "four_phonon_percent_of_heat_carrying_phonons_scattering": 22, "tunnelling_percent_of_conductivity": 24}, "structure": {"cell": {"a": 9.787, "c": 9.18}, "sites": [["Tm", "18f", 0.0356, 0.2499, 0.6403], ["U", "3a", 0, 0, 0], ["O", "18f", 0.029, 0.2187, 0.3964], ["O", "18f", 0.0331, 0.1976, 0.8851]], "relaxed_in": "r²SCAN", "starting_structure": "a calculated one from the Open Quantum Materials Database"}, "ground_state": {"method": "r²SCAN", "program": "our DFT code", "energy_above_hull_meV_per_atom": 0, "magnetic_order_without_4f_moments": "none"}, "notes_on_the_results": {"notes": ["The conductivity would be 25% higher without four-phonon scattering, and 1% higher in the relaxation-time approximation.", "Our own correction for the longest sound waves, which phono3py's mesh samples poorly, gives 14% of the conductivity.", "The grains' walls are taken to scatter every phonon. The conductivity in grains includes 0.63 W/(m K) of tunnelling, which was calculated again with the walls' scattering added to the modes' widths. The values by axis within one grain include tunnelling.", "Tunnelling isn't calculated again for the mean values without four-phonon scattering and with one isotope of each element, but is held at 0.63 W/(m K).", "By the fitted force constants, the lowest optical mode at Γ is 90 cm⁻¹, with 93% of its kinetic energy on Tm; and the lowest mode of the waves that double the cell, at q = (0, 1/2, 1) ≡ (1/2, 1/2, 0), is 46 cm⁻¹, with 84% of its kinetic energy on Tm and 16% on O. A mode can be low because its atoms are heavy, so these shares needn't show which atom is held most loosely.", "At 600 K its phonons are strongly damped. Heat then also shifts their frequencies, which is left out, and can change the value by a third or more.", "A separate calculation of its harmonic spectrum, by frozen waves, found no imaginary mode at its own wavevectors.", "The remaining notes are on the crystal's structure and ground state.", "The ground state's band edges weren't searched for again with spin–orbit coupling, so its gap with that may be too wide."]}, "run_times": {"this_property": ["Drawing of randomly displaced supercells: 2 s on 4 vCPUs (AMD EPYC).", "Our DFT code, r²SCAN single point, 64 runs: from 11 s (95 atoms, 2 k-points) to 34 s (95 atoms, 9 k-points) on 16 vCPUs (AMD EPYC), summing to 18 min.", "Our DFT code, r²SCAN single point, 14 runs: from 26 s to 29 s (both of those: 57 atoms, 4 k-points) on 4 vCPUs (AMD EPYC), summing to 6.3 min.", "Our DFT code, r²SCAN DFPT permittivity and Born charges with their ground state (19 atoms, 81 k-points, 200-point k-mesh for the field's response in a reduced basis): 3.1 min on 16 vCPUs (AMD EPYC).", "phono3py and FourPhonon, phonon Boltzmann transport with three-phonon scattering and randomly sampled four-phonon processes, after a fit of force constants to given forces (19 atoms, 375 three-phonon q-points): 4.2 min on 16 vCPUs (AMD EPYC).", "Together these used 7.1 vCPU-hours."]}}